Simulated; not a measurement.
{"formula": "Cu3Se2F2", "space_group": "P2_1/c", "property": "magnetic ground state among collinear orders", "method": {"name": "r²SCAN", "program": "dft", "known_error": "On metals with no moment on V to Ni or in an f shell in our tests, it told rightly whether a magnet has a net moment or is an antiferromagnet in 4 of 7, gave moments to 7 of 18 that have no magnetic order, and made weak magnets' moments several times too large. Its competing phases and elements may have used any of our builds. Put on one zero, their energies agreed within 0.13 meV per atom in nine of ten, but about one magnetic run in fifty ended in another state."}, "notes": ["The moments are spins alone, and a site's is that within a sphere whose radius is about 0.4 of its atom's shortest bond.", "A label such as Cu1 counts that element's sites, in the structure's order.", "r²SCAN can give a metal moments that are too large, or that the real one lacks, and can choose the wrong order."], "caution": "Some of these results are doubtful; see the notes after them.", "values": {"magnetic_order": "antiferromagnetic", "kind_of_order_is_decided_in_this_method": true, "net_moment_μB_per_formula_unit": 0.0, "site_moments_μB": {"Cu1": [0.46, -0.46], "Cu2": [0.04, -0.04], "Se": [0.06, -0.06], "F": [0.05, -0.05]}, "list_of_orders": [{"order": "the ground state's order (spins opposed in all of the Cu1–Cu1 pairs at 5.19 Å, all at 5.34 Å and all at 5.81 Å)", "energy_meV_per_magnetic_atom": -14.2}, {"order": "spins opposed in half of the Cu1–Cu1 pairs at 5.19 Å, none at 5.34 Å and all at 5.81 Å", "energy_meV_per_magnetic_atom": -10.7}, {"order": "spins opposed in half of the Cu1–Cu1 pairs at 5.19 Å, all at 5.34 Å and none at 5.81 Å", "energy_meV_per_magnetic_atom": -6.7}, {"order": "spins opposed in half of the Cu1–Cu1 pairs at 5.19 Å, none at 5.34 Å and none at 5.81 Å", "energy_meV_per_magnetic_atom": -5.5}, {"order": "parallel spins", "energy_meV_per_magnetic_atom": 0}]}, "structure": {"cell": {"a": 5.336, "b": 8.298, "c": 6.243, "beta": 120.39}, "sites": [["Cu", "2a", 0, 0, 0], ["Cu", "4e", 0.3269, 0.0784, 0.688], ["Se", "4e", 0.4179, 0.1611, 0.0814], ["F", "4e", 0.1304, 0.5095, 0.8533]], "relaxed_in": "r²SCAN", "starting_structure": "a calculated one from the Alexandria database"}, "ground_state": {"method": "r²SCAN", "program": "dft", "energy_above_hull_meV_per_atom": 115}, "notes_on_the_results": {"notes": ["By their coarse meshes of k-points, the list's energies can be several meV off.", "Spins are opposed in all of the Cu1–Cu1 pairs at 5.19 Å and in all at 5.34 Å. The spins form alternating (1 0 −2) layers, 3.1 Å apart.", "This is the lowest state found from 14 collinear starts. The list's distances and energies, per magnetic atom, are from rougher runs with fewer k-points, on the structure relaxed from parallel spins. With the full k-points, and relaxed only where that promised a gain, this state lies 15.0 meV per magnetic atom below parallel spins. Relaxing this order promised next to no gain, so its structure is the one to which the parallel start relaxed. The list leaves out further states, from −5.0 up. The atoms that count as magnetic here are 1/3 of the Cu.", "The ground state's bands, in r²SCAN, touch or overlap only slightly, and that functional can close a real gap."]}}